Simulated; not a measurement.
{"formula": "Pb3MgNb2O9", "space_group": "Cm", "property": "spin–orbit splittings at the band edges", "method": {"name": "r²SCAN with spin–orbit coupling", "program": "dft", "known_error": "In our tests on 11 semiconductors with no atom heavier than tellurium, r²SCAN's split-off energies were typically 5% under the measured ones (in Carrier and Wei, arXiv:cond-mat/0403409), while its gaps are usually too narrow, and its spin splittings have had only one test against measurement (Sakano et al., arXiv:1205.3005)."}, "notes": ["The bands, and so the gap, were made self-consistent with spin–orbit coupling, with no atom moved.", "Coordinates of k are in the reciprocal axes of the conventional cell.", "The remaining notes are on the crystal's structure and ground state.", "The gap in r²SCAN is typically 20 to 30% too narrow, by our tests."], "structure": {"cell": {"a": 5.682, "b": 17.074, "c": 4.186, "beta": 90.5}, "sites": [["Pb", "2a", 0, 0, 0], ["Pb", "4b", 0.0498, 0.3554, 0.9903], ["Mg", "2a", 0.5464, 0, 0.4427], ["Nb", "4b", 0.0597, 0.1691, 0.4614], ["O", "2a", 0.5858, 0, 0.9249], ["O", "4b", 0.0566, 0.1676, 0.9012], ["O", "4b", 0.2919, 0.2544, 0.3874], ["O", "4b", 0.311, 0.0929, 0.3991], ["O", "4b", 0.3245, 0.414, 0.3852]], "relaxed_in": "r²SCAN", "starting_structure": "a calculated one from the Materials Project"}, "values": {"r²SCAN_gap_without_the_coupling_eV": 2.66, "r²SCAN_gap_with_the_coupling_eV": 2.64, "valence_top_at": "near k = (0.49, 0.54, 0)", "conduction_bottom_at": "near k = (0, 0.05, 0.37)", "valence_spin_splitting_meV": 8, "valence_spin_splitting_coefficient_α_eV_Å": 0.29, "conduction_spin_splitting_meV": 12, "conduction_spin_splitting_coefficient_α_eV_Å": 0.11}, "measured": ["Measured on Pb3MgNb2O9 (alloy, Pm-3m): band gap 3.41 eV (spectroscopic ellipsometry)."], "ground_state": {"method": "r²SCAN", "program": "dft", "energy_above_hull_meV_per_atom": 16, "magnetic_order": "none"}, "notes_on_the_results": {"notes": ["Without the coupling, neither edge is a threefold level that lies clear of the other bands, so no split-off energy is given.", "Spins at the valence edge: the band's two branches lie 8.2 meV apart. The edge lies 0.015 Å⁻¹ from the zone-boundary point k = (0.5, 0.5, 0), where time reversal makes them meet, and 2.1 meV higher than the band there. Near that point they part by 2αk, with a linear coefficient α of 0.29 eV Å roughly along [2 −1 0], 0.15 roughly along [3 1 2], and next to nothing at right angles to both. The spins circle round the point at right angles to k, in Rashba's pattern. Their component along any one axis makes up at most 80% of their squared length, with each direction of k weighted by its splitting squared. The points that are equivalent to it, or nearly, have other axes, and over them all the share is 54%. Rashba's pattern makes up 88% of the spins' squared length, with the same weights.", "Spins at the conduction edge: the band's two branches lie 12 meV apart. The edge lies 0.189 Å⁻¹ from the zone-boundary point k = (0, 0, 0.5), where time reversal makes them meet, and 2.7 meV lower than the band there. Near that point they part by 2αk, with a linear coefficient α of 0.11 eV Å along [0 1 0], 0.09 along [3 0 −1], and next to nothing at right angles to both. The edge was found in a direction in which α is under 0.05 eV Å. The spins circle round the point at right angles to k, in Rashba's pattern. Their component along any one axis makes up at most 59% of their squared length, with each direction of k weighted by its splitting squared. Rashba's pattern makes up 92% of the spins' squared length, with the same weights."]}, "run_times": {"this_property": ["r²SCAN+SOC single point with band energies (15 atoms, 48 k-points, with a search for the band edges over many further k-points): 49 s on 16 vCPUs (Intel Xeon)."]}}